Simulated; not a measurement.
{"formula": "La8Au2Ga", "space_group": "C2/m", "property": "optical response and colour of a metal", "method": {"name": "r²SCAN", "program": "dft", "known_error": "In our tests on 21 metals, its reflectance near 633 nm missed the measured one by 4 percentage points in the median, but by 19 to 28 in copper, TiN and AuAl₂, and in an earlier test by 38 in VN."}, "notes": ["The spectrum is that of independent particles, without local fields or spin–orbit coupling. The free electrons' damping isn't calculated, but taken as 0.1 eV. The transitions between bands are smeared by 0.1 eV, and their lifetimes, which would smooth peaks and dips, are left out.", "A reflectance is a flat surface's at normal incidence, and the colour is that of its mirror reflection in daylight. They and ε are means over polarisations. The film is free-standing and has that mean ε, and the sunlight is AM1.5G. The sphere is far smaller than the wavelength, and a value for a range is a mean over photon energy.", "r²SCAN misplaces the f levels of La, so the transitions from or to them are unreliable.", "The lowest plasmon is taken as the first energy at which ε₁ rises through zero with an ε₂ under 2, or under 5 if that zero is sharp. The strongest peak of energy loss can lie far higher. Over 8 eV ε₁ often grazes zero, so the plasmon can be many eV wide, and another zero could have counted. Its energy hasn't been tested against measurement."], "values": {"unscreened_plasma_energy_of_free_electrons_eV": 2.45, "least_unscreened_plasma_energy_over_polarisations_eV": 2.12, "polarisation_of_plasmon_and_onset": "in the direction in which the crystal conducts best", "lowest_plasmon_eV": 11.34, "interband_onset_eV": null, "reflectance_percent": {"450 nm": 64, "550 nm": 67, "633 nm": 66, "650 nm": 66}, "permittivity_at_633_nm": {"ε1": -11, "ε2": 24}, "interband_ε2": {"0.5 eV": 81, "0.75 eV": 65, "1 eV": 50, "1.25 eV": 41, "1.5 eV": 34, "2 eV": 23, "3 eV": 9.1, "5 eV": 4.7}, "plasmonic_quality_−ε1/ε2_at_633_nm": 0.45, "colour_CIELAB": {"L*": 85, "a*": 0, "b*": 2, "C*": 2}, "sunlight_absorbed_by_an_opaque_piece_percent": 33, "daylight_through_a_10_nm_film_percent": 21, "width_of_hyperbolic_range_eV": 0.0, "absorption_of_a_small_sphere_in_water_um2_per_um3": {"400 to 700 nm": 17, "700 to 1350 nm": 3.8}, "mean_interband_ε2_from_800_to_2500_nm": 52}, "structure": {"cell": {"a": 19.23, "b": 5.241, "c": 7.287, "beta": 110.51}, "sites": [["La", "4i", 0.0863, 0, 0.4695], ["La", "4i", 0.1713, 0, 0.9992], ["La", "4i", 0.304, 0, 0.6571], ["La", "4i", 0.482, 0, 0.2263], ["Au", "4i", 0.3294, 0, 0.2675], ["Ga", "2a", 0, 0, 0]], "relaxed_in": "r²SCAN", "starting_structure": "a calculated one from the Alexandria database"}, "ground_state": {"method": "r²SCAN", "program": "dft", "energy_above_hull_meV_per_atom": 23, "magnetic_order": "none"}, "notes_on_the_results": {"notes": ["The free electrons' plasma energy is 2.45 eV (2.6 at 4° from c, 2.6 along b and 2.1 nearly perpendicular to the bc plane). The plasmon is given for light polarised in the direction in which the crystal conducts best. That polarisation's ε₁ first rises through zero at 0.56 eV, but with an ε₂ of 75 that is too damped to count as a plasmon. The lowest zero that is sharp, or has little loss, is the plasmon at 11.34 eV.", "For light polarised in the direction in which the crystal conducts best, the ε₂ of the transitions between bands is already over 1 at 0.3 eV, the lowest energy that is looked at, so no onset is given. A clear window, in which it stays under 1 just above the plasmon, is looked for only where the plasmon lies under 5 eV.", "At 633 nm, depending on the polarisation, the reflectance runs from 65 to 68%, a contrast of 3 points.", "The absorption of a small sphere of it in water has no strong, clear peak between 0.5 and 5 eV, but rises to 99 μm² per μm³ by 5 eV. The sphere's plasmon needs ε₁ near −3.5 and a small ε₂.", "From 0.55 eV to 1.13 eV, ε₁ is negative for one polarisation and positive for another. But to count as hyperbolic it has to be larger in size than ε₂ in both, and no such range is 0.05 eV wide. Within that stretch it comes nearest at 0.76 eV, where ε is −8.9 + 69i at 32° from a and 6.6 + 60i along b."]}, "run_times": {"this_property": ["r²SCAN single point with independent-particle optics (11 atoms, 200 k-points, 100-point k-mesh for the optics, 260 bands, k·p interpolation between the k-points): 70 s on 16 vCPUs (AMD EPYC)."]}}